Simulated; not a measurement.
{"formula": "La3MgCo8", "space_group": "R3m", "property": "magnetocrystalline anisotropy and orbital moments", "method": {"name": "r²SCAN with spin–orbit coupling, in the projected form, by second variation, summed by tetrahedra, without the spins' canting", "program": "dft", "known_error": "On 20 ferromagnetic metals in our tests, given their measured structures and orders, it had the measured easy direction for 16 and the anisotropy constant within a factor of two for 10, but another order can reverse its sign. r²SCAN has no unique form for spins that can tilt. On 60 random magnets with small cells, in the DFT code but with smearing, older PAW data and coarser k-meshes, the spin–orbit part in its multicollinear form, which we trust less, differed from the projected form's by a median of 21%, and had the other sign for 6."}, "notes": ["These values belong to the calculated collinear order, which may well not be the real one, and another order would have others.", "The anisotropy is for 0 K, and includes the dipolar energy. We haven't tested the orbital moments against measurements.", "The remaining notes are on the crystal's structure and ground state.", "r²SCAN puts the magnetic metals Cr, Fe and Co too low in energy beside many of their compounds, so one that has been made can seem unstable, most of all where that element is among its competing phases.", "r²SCAN can give a metal moments that are too large, or that the real one lacks, and can choose the wrong order."], "values": {"anisotropy_constant_MJ_per_m3": 0.96, "anisotropy_energy_meV_per_magnetic_atom": 0.14, "easy_axis": "c", "direction_is_clear_of_the_k_point_error": true, "spin_magnetisation_T": 0.18, "orbital_moments_μB": {"spins along c": {"La1": 0.006, "La3": -0.014, "Co1": 0.084, "Co2": 0.065, "Co3": 0.075, "Co4": 0.094}, "spins along a": {"La1": 0.001, "La3": -0.01, "Co1": 0.082, "Co2": 0.076, "Co3": 0.068, "Co4": 0.084}}}, "structure": {"cell": {"a": 5.026, "c": 26.643}, "sites": [["La", "3a", 0, 0, 0], ["La", "3a", 0, 0, 0.1247], ["La", "3a", 0, 0, 0.5053], ["Mg", "3a", 0, 0, 0.6241], ["Co", "3a", 0, 0, 0.3012], ["Co", "3a", 0, 0, 0.8144], ["Co", "9b", 0.1683, 0.8317, 0.3933], ["Co", "9b", 0.1586, 0.8414, 0.9008]], "relaxed_in": "r²SCAN", "starting_structure": "a guess, made by putting other elements into a known structure and scaling its cell"}, "ground_state": {"method": "r²SCAN", "program": "dft", "energy_above_hull_meV_per_atom": 127, "magnetic_order": "ferrimagnetic"}, "notes_on_the_results": {"notes": ["In the calculated order, spins are parallel out to 2.68 Å, and opposed in all of the Co2–Co3 pairs at 2.75 Å and in all of the Co1–Co3 pairs at 2.86 Å. An element's sites are numbered as they come in the structure. The real crystal's pattern can be another.", "Spin–orbit coupling is added to the collinear state by second variation. In r²SCAN the spin moments within atomic spheres are La1 0.04, La2 0.03, La3 −0.19, Mg −0.06, Co1 1.73, Co2 1.32, Co3 −1.60, Co4 1.73 μB.", "The easy axis is c. Spins at right angles to it, along a, cost 0.145 meV per magnetic atom more, so K = 0.96 MJ/m³, to within about 0.08 from the k-points and how they are summed.", "In meV per magnetic atom, the energy along a less that along c is made of +0.168 from spin–orbit coupling in second variation with smearing, +0.007 from removing the smearing and −0.031 from the dipolar fields between the atoms (without a sample's shape). Half the change in each element's spin–orbit energy is La +0.056, Mg +0.000, Co +0.109. That splits what two elements cause together equally between them, and would add up to the first part if second order were exact.", "Orbital moments are means over a site's atoms, projected on orthogonalised (Löwdin) atomic orbitals, in second variation, and positive where parallel to the atom's spin.", "The anisotropy field 2|K|/M would be 13.7 T and the hardness 6.23, but no field, magnetic hardness or energy product is given as a value where μ₀M is under 0.2 T.", "The dipolar part is summed over the spin density of the run without spin–orbit coupling. It leaves out each atom's field on itself, taking an atom to be all the points that lie nearest to it. With touching spheres as the atoms, it would be −0.030 meV per magnetic atom, in place of −0.031.", "In its projected form, r²SCAN sees the spin density only along the direction that is being tested, so a tilt of the spins away from that direction has no exchange field. Symmetry lets the spins cant when they lie along some of these directions. The projected form leaves out the energy of that canting, which can exceed the whole anisotropy, and reverse its sign.", "The finest k-mesh has 2,048 points. The directions' energies are summed on it by tetrahedra, which have no smearing but converge more slowly with the k-mesh. The density, the spin and orbital moments and the elements' shares have a Gaussian smearing of 0.1 eV. The PAW data and the cutoff, of 561 eV, are the defaults of the DFT code."]}, "run_times": {"this_property": ["r²SCAN single point (12 atoms, 256 k-points, spin-polarised): 76 s on 4 vCPUs (Intel Xeon).", "NumPy and SciPy, dipolar sum over the spin density: 7 s on 4 vCPUs (Intel Xeon).", "r²SCAN single point with force-theorem magnetic anisotropy, continued from the converged state (12 atoms, 256 k-points, 2,048-point k-mesh for the non-self-consistent bands, spin-polarised): 9.8 min on 4 vCPUs (Intel Xeon).", "Together these used 45 vCPU-minutes."]}}